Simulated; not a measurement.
{"formula": "YAgW2O8", "space_group": "P2/c", "property": "relaxed structure and formation energy", "method": {"name": "r²SCAN", "program": "our DFT code", "known_error": "On oxides and halides in our tests, it missed measured formation enthalpies by 0.07 eV per atom and volumes by 1% on average. Its competing phases and elements may have used any of our builds. Put on one zero, their energies agreed within 0.13 meV per atom in nine of ten, but about one magnetic run in fifty ended in another state."}, "notes": ["The values with spin–orbit coupling rest on a further run, with no atom moved. All the others leave it out. In our tests on six compounds, our DFT code and VASP differed by 0.01 eV per atom on average in the coupling's effect on the formation energy.", "The hull is built from a list of measured and predicted phases of these elements, in the same method. Most of those were relaxed by a learned potential and then loosely by DFT, which in a few left the potential's cell as it was.", "In our tests the cohesive energies of 22 transition metals missed by 0.4 eV per atom on average, and a compound carries its elements' errors in proportion.", "A label such as O1 counts that element's sites, in the structure's order.", "The formation energy is relative to fcc Ag, hcp Y (ferromagnetic in r²SCAN, unlike the real metal; the moments lower that metal by about 40 meV per Y atom), bcc W and O₂ molecules.", "The relaxed crystal is itself among the listed phases, one from the Materials Project.", "r²SCAN puts Cu's and Ag's filled d levels too high, so such a compound's gap is typically 0.8 to 1.5 eV too narrow, and can close."], "values": {"formation_energy_eV_per_atom": -2.449, "energy_above_hull_meV_per_atom": 24, "cohesive_energy_eV_per_atom": 6.25, "band_gap_eV": 2.23, "gap_is_direct": false, "least_direct_gap_eV": 2.41, "density_g_per_cm3": 7.52, "volume_Å3_per_atom": 12.74, "magnetic_order": "none", "formation_energy_with_spin_orbit_eV_per_atom": -2.438, "band_gap_with_spin_orbit_eV": 2.18, "least_direct_gap_with_spin_orbit_eV": 2.34, "dimensions_of_bonding": 3, "is_polar": false, "nearest_neighbours_Å": {"W–O": 1.77, "Y–O": 2.23, "Ag–O": 2.32}, "neighbours": {"Ag": "6 O (2 at 2.32, 2 at 2.35 and 2 at 2.57 Å) [AgO₆ octahedron, uneven bonds, angles 78 to 113°]", "Y": "8 O (6 at 2.23 to 2.42 and 2 at 2.74 Å)", "W": "6 O at 1.77 to 2.24 Å [WO₆ octahedron, uneven bonds, angles 70 to 109°]", "O1": "2 W at 1.95 and 2.14 Å and 1 Y at 2.23 Å", "O2 and O3": "1 W at 1.77 to 1.79 Å, 1 Ag at 2.32 to 2.57 Å and 1 Y at 2.26 to 2.42 Å", "O4": "2 W at 1.87 and 2.24 Å, 1 Ag at 2.35 Å and 1 Y at 2.74 Å"}, "shortest_distances_of_other_pairs_Å": {"W–W": 3.33, "Ag–W": 3.49, "Ag–Y": 3.58, "Y–W": 3.61}, "lowest_mixture_of_other_formulas": [{"formula": "Y2W3O12", "space_group": "C2/c", "share_of_atoms": 0.708, "formation_energy_eV_per_atom": -2.866, "structure_is_by_analogy": true}, {"formula": "Ag2WO4", "space_group": "Pnnm", "share_of_atoms": 0.292, "formation_energy_eV_per_atom": -1.41, "structure_is_from": "the Materials Project"}], "energy_above_that_mixture_meV_per_atom": -8}, "structure": {"cell": {"a": 5.175, "b": 5.803, "c": 11.096, "beta": 113.39}, "sites": [["Ag", "2e", 0, 0.2076, 0.25], ["Y", "2f", 0.5, 0.7809, 0.25], ["W", "4g", 0.2597, 0.3188, 0.0094], ["O", "4g", 0.1349, 0.3917, 0.5932], ["O", "4g", 0.2492, 0.1105, 0.1241], ["O", "4g", 0.2879, 0.1309, 0.8873], ["O", "4g", 0.3814, 0.432, 0.3862]], "relaxed_in": "r²SCAN", "before_relaxation": {"source": "a calculated one from the Materials Project", "space_group": "P2/c", "cell": {"a": 5.243, "b": 6, "c": 11.363, "beta": 114.53}, "sites": [["Ag", "2e", 0, 0.1945, 0.25], ["Y", "2f", 0.5, 0.8126, 0.25], ["W", "4g", 0.2599, 0.3314, 0.0068], ["O", "4g", 0.1519, 0.3919, 0.5939], ["O", "4g", 0.2562, 0.1212, 0.1226], ["O", "4g", 0.2779, 0.1445, 0.8827], ["O", "4g", 0.3585, 0.4195, 0.3929]]}}, "notes_on_the_results": {"notes": ["DFT reaches this structure both by itself and after a learned potential has taken the relaxation's first steps. No distortion of lower symmetry was looked for, except any that an order of spins or orbitals brings, so the crystal may be unstable against one.", "Through its 6 O, Ag shares edges with 2 Y, and corners with 2 Y and 8 W. Through its 8 O, Y shares edges with 2 Ag and 4 W, and corners with 2 Ag and 4 W. Through its 6 O, W shares edges with 2 Y and 2 W, and corners with 4 Ag and 2 Y.", "The crystal lies 24 meV per atom above another structure of this formula, one from the Materials Project in space group C2/m. That structure has a formation energy of −2.473 eV per atom and 12.7 Å³ per atom, and is listed with 24 atoms in its primitive cell. On its own mesh of k-points, that structure's gap is 3.3 eV in r²SCAN.", "No moments survive from a start with parallel spins.", "The band gap is indirect, from the zone-boundary point k = (0.5, 0.5, 0) to the zone-boundary point k = (0, 0.5, 0). The least direct gap lies at a point near k = (0.23, 0.49, 0.03). Here k is in the reciprocal axes of the conventional cell."]}, "run_times": {"relaxation_and_ground_state": ["The learned potential PET-MAD, first guess at the structure, which DFT may not use (24 atoms): 12 s on 4 vCPUs (Intel Xeon).", "Our DFT code, r²SCAN single point, 3 runs (24 atoms): from 8 s (36 k-points, spin-polarised) to 9 s (140 k-points) on 16 vCPUs (AMD EPYC), summing to 26 s.", "Our DFT code, r²SCAN single point (24 atoms, 24 k-points): 10 s on 4 vCPUs (AMD EPYC).", "Our DFT code, r²SCAN relaxation, 2 runs (24 atoms): 10 s (36 k-points, 7 steps) and 11 s (24 k-points, 8 steps) on 16 vCPUs (AMD EPYC).", "Our DFT code, r²SCAN single point with band energies, 3 runs (24 atoms, 36 k-points): from 8 s (bands at 17 k-points) to 14 s (bands at 75 k-points) on 16 vCPUs (AMD EPYC), summing to 31 s.", "Our DFT code, r²SCAN+SOC single point with band energies (24 atoms, 24 k-points, bands at 15 k-points): 15 s on 16 vCPUs (AMD EPYC).", "Together these used 26 vCPU-minutes."]}}